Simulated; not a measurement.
{"formula": "Ba4RhAu", "space_group": "C2/c", "property": "magnetic ground state among collinear orders", "method": {"name": "r²SCAN+rVV10", "program": "dft", "known_error": "On metals with no moment on V to Ni or in an f shell in our tests, it told rightly whether a magnet has a net moment or is an antiferromagnet in 4 of 7, gave moments to 7 of 18 that have no magnetic order, and made weak magnets' moments several times too large. Its competing phases and elements may have used any of our builds. Put on one zero, their energies agreed within 0.13 meV per atom in nine of ten, but about one magnetic run in fifty ended in another state."}, "notes": ["The moments are spins alone, and a site's is that within a sphere whose radius is about 0.4 of its atom's shortest bond.", "The values with spin–orbit coupling rest on a further run, with no atom moved and the spins started along c. All the others leave it out."], "caution": "Some of these results are doubtful; see the notes after them.", "values": {"magnetic_order": "ferromagnetic", "kind_of_order_is_decided_in_this_method": false, "net_moment_μB_per_formula_unit": 0.37, "magnetisation_T": 0.017, "site_moments_μB": {"Rh": 0.03}, "spin_polarisation_at_fermi_level_percent": -3, "with_spin_orbit": {"net_spin_moment_μB_per_formula_unit": 0.35}, "without_it_on_the_same_k_points": {"net_spin_moment_μB_per_formula_unit": 0.35}, "list_of_orders": [{"order": "parallel spins", "energy_meV_per_magnetic_atom": -22}, {"order": "no moments", "energy_meV_per_magnetic_atom": 0}]}, "structure": {"cell": {"a": 9.299, "b": 17.779, "c": 7.798, "beta": 125.77}, "sites": [["Ba", "8f", 0.2284, 0.1857, 0.2431], ["Ba", "8f", 0.2347, 0.0532, 0.7327], ["Rh", "4e", 0, 0.0806, 0.25], ["Au", "4e", 0, 0.5725, 0.25]], "relaxed_in": "r²SCAN+rVV10", "starting_structure": "a calculated one from the Alexandria database"}, "ground_state": {"method": "r²SCAN+rVV10", "program": "dft", "energy_above_hull_meV_per_atom": 32}, "notes_on_the_results": {"notes": ["A second start reached a lower form with another magnetic state, so the kind of order isn't decided.", "By their coarse meshes of k-points, the list's energies can be several meV off.", "The polarisation is averaged over about 0.1 eV, and is negative since it favours the minority spin.", "Started from a learned potential's guess instead, DFT relaxes the crystal into another form, with space group C2/c and 38.64 Å³ per atom, which is 17 meV per atom lower. That form has no moments.", "Another structure of this formula, one from Alexandria in space group P2_1/c, lies 17 meV per atom below the crystal.", "The magnetic order is undecided, since no order with opposed spins was tried. The values are for parallel spins. DFT often gives a metal weak moments that the real one lacks, so this one's may not be real.", "This is the lowest state found from two collinear starts. The list's distances and energies, per Rh, are from rougher runs with fewer k-points, on the structure relaxed from parallel spins. With the two compared states relaxed and with the full k-points, the best other state lies 17.4 meV per Rh higher. Most of the moment lies outside the spheres of the atoms that count as magnetic, so these energies aren't couplings between those atoms' spins."]}}